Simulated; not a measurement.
{"formula": "C8H18I4Si2", "space_group": "P-1", "property": "Bader charges", "method": {"name": "r²SCAN+rVV10, with Bader's analysis of the density", "program": "our DFT code", "known_error": "In our tests on over 100 crystals, our DFT code's and VASP's mean charges of an element differed by 0.01 e in the median, and by about 0.3 e at most, in perchlorates, where our DFT code's match a calculation with all the electrons."}, "notes": ["Sites are numbered by element in the order of the structure's list, and are given only where an element's atoms differ by 0.05 e or more.", "A Bader charge is not an oxidation state: in a salt it's usually smaller, and in an alloy it also counts how the atoms share the space.", "Our own script averages the atoms' charges, and gives any maximum of the density on a bond between two like atoms of a non-metal or metalloid to those atoms.", "The values leave out spin–orbit coupling.", "The remaining notes are on the crystal's structure and ground state.", "In a crystal of molecules, the gap in r²SCAN+rVV10 was typically 35 to 45% narrower than by G₀W₀ in our tests."], "structure": {"cell": {"a": 7.658, "b": 7.988, "c": 8.704, "alpha": 100.56, "beta": 106.51, "gamma": 115.08}, "sites": [["Si", "2i", 0.023, 0.0567, 0.1438], ["C", "2i", 0.0768, 0.3168, 0.2451], ["C", "2i", 0.1252, 0.3578, 0.4357], ["C", "2i", 0.1147, 0.6634, 0.8407], ["C", "2i", 0.2682, 0.4659, 0.2245], ["H", "2i", 0.0084, 0.7428, 0.5426], ["H", "2i", 0.0777, 0.5129, 0.7788], ["H", "2i", 0.1527, 0.6881, 0.9765], ["H", "2i", 0.1615, 0.5086, 0.4941], ["H", "2i", 0.2617, 0.3465, 0.5022], ["H", "2i", 0.2555, 0.7653, 0.828], ["H", "2i", 0.235, 0.4515, 0.0907], ["H", "2i", 0.3085, 0.615, 0.2945], ["H", "2i", 0.4066, 0.451, 0.2761], ["I", "2i", 0.2945, 0.181, 0.8321], ["I", "2i", 0.3287, 0.0329, 0.3101]], "relaxed_in": "r²SCAN+rVV10", "starting_structure": "a measured one from the Crystallography Open Database"}, "values": {"mean_charges_e": {"Si": 1.69, "C": -0.19, "H": 0.01, "I": -0.53}, "charges_of_unlike_sites_e": {"C1": -0.64, "C2": -0.03, "C3": -0.03, "C4": -0.04}, "mean_basin_volumes_Å3": {"Si": 11.2, "C": 9.5, "H": 7.2, "I": 50.5}}, "ground_state": {"method": "r²SCAN+rVV10", "program": "our DFT code", "energy_above_hull_meV_per_atom": 42, "magnetic_order": "none"}, "run_times": {"this_property": ["Our DFT code, r²SCAN+rVV10 single point with Bader charges (32 atoms, 100 k-points): 22 s on 16 vCPUs (AMD EPYC)."]}}